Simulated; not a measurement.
{"formula": "NaSn(C2O4)F·H2O", "space_group": "P-1", "property": "lattice thermal conductivity", "of": {"temperature_K": 600}, "method": {"name": "the phonons' Boltzmann equation with three-phonon, four-phonon and isotope scattering, and wave-like tunnelling between branches, on forces from r²SCAN+rVV10", "program": "The DFT code, phono3py 4.13 and FourPhonon 1.3, with our own scripts for the force constants", "known_error": "In our tests near 300 K, some in PBEsol, crystals that were too anharmonic for this method or had imaginary modes came out at 0.3 to 4 times the measured value."}, "notes": ["Wavevectors q are in the reciprocal axes of the conventional cell.", "The values leave out spin–orbit coupling.", "The remaining notes are on the crystal's structure and ground state.", "The gap in r²SCAN+rVV10 is typically 20 to 30% too narrow, by our tests."], "caution": "Some of these results are doubtful; see the notes after them.", "values": {"conductivity_W_per_m_K": null}, "structure": {"cell": {"a": 5.938, "b": 6.937, "c": 8.147, "alpha": 109.72, "beta": 108.01, "gamma": 97.42}, "sites": [["Na", "2i", 0.0843, 0.2576, 0.4847], ["Sn", "2i", 0.0822, 0.239, 0.9572], ["H", "2i", 0.3021, 0.7051, 0.8094], ["H", "2i", 0.369, 0.683, 0.633], ["C", "2i", 0.3711, 0.7765, 0.3585], ["C", "2i", 0.4756, 0.8154, 0.2168], ["O", "2i", 0.1432, 0.7642, 0.3197], ["O", "2i", 0.2492, 0.6235, 0.675], ["O", "2i", 0.2979, 0.1522, 0.7388], ["O", "2i", 0.322, 0.8082, 0.066], ["O", "2i", 0.4876, 0.2396, 0.5021], ["F", "2i", 0.0336, 0.0846, 0.1766]], "relaxed_in": "r²SCAN+rVV10", "starting_structure": "a measured one from the Crystallography Open Database"}, "ground_state": {"method": "r²SCAN+rVV10", "program": "dft", "energy_above_hull_meV_per_atom": 109, "magnetic_order": "none"}, "notes_on_the_results": {"notes": ["The conductivity isn't settled, since the calculation gives its phonons a mean width of 33.1% of their frequencies, counting none as over 100%, which is too wide for the method, whose limit is 8%. That width may be the method's error, since the crystal has stiff bonds, with phonons up to 3663 cm⁻¹, and where such bonds swing, as in a molecular ion, this method can overstate four-phonon scattering. Without four-phonon scattering, whose calculated rates are unsure once they are so high, the mean width would be 7.6%. The fitted force constants give no imaginary phonon.", "The solution itself came to 1.30 W/(m K), as a mean over directions. That and the figures below may be far off, and count as no values. In our tests, crystals that were too anharmonic mostly came out at 0.4 to 0.9 times their measured conductivities, but CuI at 4 times. The force constants were fitted to the forces in 142 randomly displaced supercells, with Born charges found by perturbation theory with r²SCAN.", "By direction, the solution came to 1.50 W/(m K) along a, 0.72 along b and 1.86 along c, and its principal values are 0.64, 1.35 and 1.91. The lowest lies 15° from b.", "The heat capacity is 2.72 MJ/(m³ K). In displacements as large as classical thermal motion's, the cubic forces are 21% of the harmonic ones. The strongest bonds set that figure, which says little of a loosely held atom. Over all the modes, most of which carry little heat, the phonons' widths are on average 33.1% of their frequencies, and would be 7.6% without four-phonon scattering. Four-phonon collisions make 49% of the scattering of those that carry the heat.", "Half of the heat is carried by phonons below 38 cm⁻¹, and nine tenths below 142, in a spectrum that reaches 3663 and whose widest gap runs from 1715 to 3410. Half is carried by free paths of over 3.1 nm, in modes that hold 0.63% of the heat capacity. Half is carried by phonons that are faster than 1.9 km/s, and half by those that live longer than 1.4 ps. These medians follow whichever modes still carry the heat, so more scattering can raise them. Those figures are of the mean over directions. In the worst one, half of the heat is carried by modes that hold 0.23% of the heat capacity, and the carriers' velocities have a median component that way of 1.2 km/s, and their lifetimes a median of 2.1 ps. In the best, those are 0.40%, 1.5 km/s and 1.5 ps.", "By frequency, in steps of 25 cm⁻¹ from zero, the shares of the heat are 28, 42, 14, 3, 2, 2, 1, 1, 2 and 2%, with 4% above 250. By branch, counted from the lowest at each wavevector, the first 6 carry 25, 25, 25, 4, 3 and 2%, and the other 66 together 15%.", "These are the 8 modes with the largest shares of the heat on this mesh of 245 wavevectors, each with its number of equivalent wavevectors, its frequency, speed and lifetime, and their joint share: branch 3 at q = (0, 1/7, 0), ×2, 23 cm⁻¹, 3.0 km/s, 5.2 ps, 4.2%; branch 2 at q = (0, 1/7, 0), ×2, 12 cm⁻¹, 1.7 km/s, 13 ps, 3.4%; branch 3 at q = (0, 1/7, −1/5), ×2, 34 cm⁻¹, 3.4 km/s, 2.5 ps, 3.0%; branch 3 at q = (1/7, 0, −1/5), ×2, 48 cm⁻¹, 4.1 km/s, 1.6 ps, 2.9%; branch 3 at q = (0, 0, 1/5), ×2, 38 cm⁻¹, 3.6 km/s, 2.2 ps, 2.9%; branch 1 at q = (0, 0, 1/5), ×2, 15 cm⁻¹, 1.9 km/s, 5.3 ps, 2.0%; branch 1 at q = (0, 1/7, −1/5), ×2, 16 cm⁻¹, 1.9 km/s, 5.5 ps, 2.0%; branch 2 at q = (1/7, 0, 0), ×2, 21 cm⁻¹, 2.4 km/s, 3.3 ps, 2.0%. The modes nearest Γ also stand for the longer waves that the mesh misses, so their shares, and those of the lowest frequencies, depend on the mesh. The four-phonon rates are sampled at random, so the lifetime and share of a mode that is scattered mostly that way can be far off.", "It would be 23% higher without four-phonon scattering, the same with one isotope of each element, and the same by relaxation times, which treat every collision as resisting the flow. Tunnelling between modes gives 84% of it, or 1.1 W/(m K), which is left out of the shares of the heat above. Our own correction for the longest sound waves, which phono3py's mesh samples poorly, gives 3% of the conductivity. In grains of 100 nm, whose walls scatter every phonon, it is 1.29 W/(m K), or 99% as much. That includes 1.1 W/(m K) of tunnelling, which was calculated again with the walls' scattering added to the modes' widths. Of the heat in those grains, tunnelling aside, half is carried below 40 cm⁻¹ and nine tenths below 148, and the lowest three branches carry 74%. With tunnelling, the conductivity within such a grain is 1.49 W/(m K) along a, 0.71 along b and 1.84 along c. Tunnelling isn't calculated again for the mean values without four-phonon scattering and with one isotope of each element, but is held at 1.1 W/(m K).", "By the fitted force constants, the lowest optical mode at Γ is 52 cm⁻¹, moving the atoms mostly along a, with 68% of its kinetic energy on Sn and 19% on O; and the lowest mode of the waves that double the cell, at q = (0, 1/2, 0), is 25 cm⁻¹, with 48% of its kinetic energy on Sn and 28% on O. Under 40 cm⁻¹ the fit can be off by tens of cm⁻¹, and can hide a weak instability. A mode can be low because its atoms are heavy, so these shares needn't show which atom is held most loosely.", "At 600 K its phonons are strongly damped. Heat then also shifts their frequencies, which is left out, and can change the value by a third or more. The widths and the four-phonon share may be too high, and the conductivity too low, since the crystal has stiff bonds, with phonons up to 3663 cm⁻¹, and where such bonds swing, as in a molecular ion, this method can overstate four-phonon scattering. Hydrogen's zero-point motion is large, and its effect on the force constants is left out. In our test, r²SCAN gave LiH 1.5 times its measured conductivity, and NaH 3 times a pressed pellet's.", "A separate calculation of its harmonic spectrum, by frozen waves, found no imaginary mode at its own wavevectors.", "The remaining notes are on the crystal's structure and ground state.", "Its volume ends 6% smaller than in the measured structure from which it began."]}, "run_times": {"this_property": ["Drawing of randomly displaced supercells: 5 s on 4 vCPUs (AMD EPYC).", "r²SCAN+rVV10 single point, 144 runs: from 4 s (72 atoms, 4 k-points) to 33 s (120 atoms, 2×2×2 k-mesh) on 16 vCPUs, summing to 31 min.", "r²SCAN+rVV10 single point, 2 runs (72 atoms, 2 k-points): 26 to 27 s each on 4 vCPUs (Intel Xeon).", "r²SCAN DFPT permittivity and Born charges with their ground state (24 atoms, 36 k-points, further k-points of its own for the field's response): 50 s on 16 vCPUs (Intel Xeon).", "phono3py and FourPhonon, phonon Boltzmann transport with three-phonon scattering and randomly sampled four-phonon processes, after a fit of force constants to given forces (24 atoms, 245 three-phonon q-points): 18 min on 16 vCPUs (AMD EPYC).", "Together these used 13 vCPU-hours."]}}